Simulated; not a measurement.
{"formula": "NaNpPd2P2", "space_group": "P-3m1", "property": "relaxed structure and formation energy", "method": {"name": "r²SCAN", "program": "dft", "known_error": "On compounds of Pa to Cm in our tests, with or without rVV10, it missed over 50 measured formation enthalpies by 0.07 to 0.08 eV per atom and 147 volumes by 2.2% on average."}, "notes": ["A learned potential took the relaxation's first steps, and DFT finished it. No distortion of lower symmetry was looked for, except any that an order of spins or orbitals brings, so the crystal may be unstable against one.", "The values with spin–orbit coupling rest on a further run, with no atom moved and the spins started along c. All the others leave it out. With Pa to Cm we haven't tested the coupling's effect on the formation energy against measurement, and it can differ much between functionals and between programs.", "The hull is built from a list of measured and predicted phases of these elements, in the same method. Most of those were relaxed by a learned potential and then loosely by DFT, which in a few left the potential's cell as it was.", "In our tests the cohesive energies of 22 transition metals missed by 0.4 eV per atom on average, and a compound carries its elements' errors in proportion.", "In our tests the cohesive energies of Th to Cm missed by up to 1 eV per atom.", "The states at the Fermi level are averaged over about 0.1 eV.", "Our list of phases has no other structure of this formula, so none was compared.", "A partly filled 5f shell has several states in r²SCAN, and a calculation can end in one that is up to 0.1 eV per atom above the lowest, with another gap and another ranking of the magnetic orders. In our tests, r²SCAN's volumes for metals with moments on uranium, plutonium or americium ran from 6% too small to 15% too large.", "The moments on neptunium are the spins alone, without the orbital moment, which opposes the spin and is usually as large or larger. The real moments on neptunium, and their order, may be quite different, and in many such metals they vanish.", "Neptunium has no stable isotope, so this crystal is radioactive.", "DFT can miss strong correlation in the 5f bands of neptunium, so the real states at the Fermi level may be quite different.", "r²SCAN can give a metal moments that are too large, or that the real one lacks, and can choose the wrong order."], "caution": "Some of these results are doubtful; see the notes after them.", "values": {"formation_energy_eV_per_atom": -0.882, "energy_above_hull_meV_per_atom": 0, "cohesive_energy_eV_per_atom": 4.28, "band_gap_eV": 0.0, "states_at_fermi_level_per_eV_per_atom": 0.39, "unenhanced_sommerfeld_coefficient_mJ_per_K2_per_mol_of_atoms": 0.92, "density_g_per_cm3": 7.56, "volume_Å3_per_atom": 19.57, "magnetic_order": "antiferromagnetic", "kind_of_order_is_decided_in_this_method": false, "net_moment_μB_per_formula_unit": 0.0, "formation_energy_with_spin_orbit_eV_per_atom": -0.856, "band_gap_with_spin_orbit_eV": 0.0, "states_at_fermi_level_with_spin_orbit_per_eV_per_atom": 0.44, "dimensions_of_bonding": 3, "is_polar": false, "nearest_neighbours_Å": {"Pd–P": 2.37, "Np–P": 2.97, "Na–Pd": 3.06}, "neighbours": {"Na": "6 Pd at 3.06 Å and 6 P at 3.28 Å [NaP₆ octahedron, angles 76 to 104°]", "Np": "6 P at 2.97 Å and 6 Pd at 3.17 Å [NpP₆ octahedron, angles 86 to 94°]", "Pd": "3 P at 2.37 Å, 3 Na at 3.06 Å and 3 Np at 3.17 Å", "P": "3 Pd at 2.37 Å, 3 Np at 2.97 Å and 3 Na at 3.28 Å"}, "lowest_mixture_of_other_formulas": [{"formula": "Np3Pd4P4", "space_group": "Immm", "share_of_atoms": 0.458, "formation_energy_eV_per_atom": -1.057, "structure_is_from": "Alexandria"}, {"formula": "Na2Pd3P", "space_group": "P4_332", "share_of_atoms": 0.25, "formation_energy_eV_per_atom": -0.545, "structure_is_from": "our own calculations"}, {"formula": "Na2PdP2", "space_group": "Cmc2_1", "share_of_atoms": 0.208, "formation_energy_eV_per_atom": -0.602, "structure_is_from": "our own calculations"}, {"formula": "NpP", "space_group": "Fm-3m", "share_of_atoms": 0.083, "formation_energy_eV_per_atom": -1.476, "structure_is_from": "the Materials Project"}], "energy_above_that_mixture_meV_per_atom": -13}, "structure": {"cell": {"a": 4.06, "c": 8.227}, "sites": [["Na", "1a", 0, 0, 0], ["Np", "1b", 0, 0, 0.5], ["Pd", "2d", "1/3", "2/3", 0.2399], ["P", "2d", "1/3", "2/3", 0.7207]], "relaxed_in": "r²SCAN", "before_relaxation": {"source": "a calculated one from the Alexandria database", "space_group": "P-3m1", "cell": {"a": 4.074, "c": 8.141}, "sites": [["Na", "1a", 0, 0, 0], ["Np", "1b", 0, 0, 0.5], ["Pd", "2d", "1/3", "2/3", 0.2455], ["P", "2d", "1/3", "2/3", 0.7115]]}}, "notes_on_the_results": {"notes": ["Through its 6 P, Na shares faces with 2 Np, edges with 6 Na and 6 Pd, and corners with 12 Np and 6 Pd. Through its 6 P, Np shares faces with 2 Na, edges with 6 Np and 6 Pd, and corners with 12 Na and 6 Pd. Through its 3 P, Pd shares edges with 3 Na and 3 Np, and corners with 3 Na, 3 Np and 6 Pd (Pd–P–Pd 118°).", "The formation energy is relative to bcc Na, α-Np, fcc Pd (ferromagnetic in r²SCAN, unlike the real metal; the moments lower that metal by about 10 meV per Pd atom) and black P (measured enthalpies usually start from red P or else from white P, which lies higher).", "The magnetic order is undecided, since the lowest states are too close to rank with confidence."]}, "run_times": {"relaxation_and_ground_state": ["The learned potential PET-OMat, first guess at the structure, which DFT may not use (6 atoms): 7 s on 4 vCPUs (AMD EPYC).", "r²SCAN single point, 7 runs (spin-polarised): from 9 s (6 atoms, 108 k-points) to 34 s (6 atoms, 882 k-points) on 4 vCPUs (AMD EPYC), summing to 2.1 min.", "r²SCAN single point, 7 runs (spin-polarised): from 19 s (12 atoms, 250 k-points, light settings) to 4.1 min (12 atoms, 441 k-points) on 16 vCPUs, summing to 8.7 min.", "r²SCAN relaxation, 2 runs (spin-polarised): 44 s (6 atoms, 405 k-points, 6 steps) and 86 s (12 atoms, 441 k-points, 7 steps) on 16 vCPUs.", "r²SCAN single point with band energies, 3 runs (12 atoms, 441 k-points, bands at 115 k-points, spin-polarised): 62 to 70 s each on 16 vCPUs (Intel Xeon), summing to 3.2 min.", "r²SCAN single point with density of states (12 atoms, 98 k-points, 784-point k-mesh for the density of states, spin-polarised): 22 s on 16 vCPUs (Intel Xeon).", "r²SCAN+SOC single point with density of states (12 atoms, 98 k-points, 784-point k-mesh for the density of states): 2.4 min on 16 vCPUs (AMD EPYC).", "Together these used 4.7 vCPU-hours."]}}